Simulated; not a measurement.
{"formula": "FePd5Zn4", "space_group": "P4/mmm", "property": "orbital make-up of the electronic states", "method": {"name": "r²SCAN, with Löwdin's projections of the states", "program": "our DFT code", "known_error": "In our tests on 61 crystals, our DFT code and VASP agreed within 0.05 eV on a centre and 1 point on a share nine times in ten, but another choice of orbitals often changes a share by 10 to 60% of itself, and typically moves a centre by 0.1 eV, or by 0.3 for an early metal's d and 0.7 for a metal's p."}, "notes": ["Our DFT code projects the states on free atoms' orbitals, made orthogonal by Löwdin's method, and our own script averages over energy, so counts and shares are approximate.", "A shell's centre is the mean energy of the middle 80% of its filled states, over all its element's atoms, and its marks are the means around their 10% and 90% points. Its count includes its share of the bonds, so a formally empty shell has one too.", "In our tests against measurement (in arXiv:1505.05245 and arXiv:2007.11150), r²SCAN put the d states of Zn and Cd 1.6 to 3.2 eV too high.", "Energies are from the Fermi level, and states are counted down to −12 eV, or −17 for Zn 3d. A shell may have gaps between its marks, so its centre is a mean and needn't be a level. Weight in a distant band can pull a mark far out, and the centre too.", "Densities of states are of both spins, and are converged to about 5%, except beside narrow peaks and in dips. Those at the Fermi level are averaged over about 0.1 eV, so beside a steep edge they take in its tail.", "The remaining notes are on the crystal's structure and ground state.", "r²SCAN puts the magnetic metals Cr, Fe and Co too low in energy beside many of their compounds, so one that has been made can seem unstable, most of all where that element is among its competing phases.", "r²SCAN can give a metal moments that are too large, or that the real one lacks, and can choose the wrong order."], "caution": "Some of these results are doubtful; see the notes after them.", "structure": {"cell": {"a": 2.878, "c": 16.827}, "sites": [["Fe", "1a", 0, 0, 0], ["Pd", "1d", 0.5, 0.5, 0.5], ["Pd", "2h", 0.5, 0.5, 0.1001], ["Pd", "2h", 0.5, 0.5, 0.3002], ["Zn", "2g", 0, 0, 0.2004], ["Zn", "2g", 0, 0, 0.4001]], "relaxed_in": "r²SCAN", "starting_structure": "a calculated one from the Alexandria database"}, "values": {"filled_shells": {"Fe 3d": {"electrons_per_atom": 6.5, "centre_eV": -3.75, "lower_mark_eV": -5.5, "upper_mark_eV": -1.0}, "Pd 4d": {"electrons_per_atom": 9.5, "centre_eV": -3.42, "lower_mark_eV": -5.6, "upper_mark_eV": -2.0}, "Zn 3d": {"electrons_per_atom": 10.0, "centre_eV": -7.51, "lower_mark_eV": -7.9, "upper_mark_eV": -6.7}}, "states_at_the_fermi_level_per_eV_per_atom": 0.31, "mean_states_per_eV_per_atom_in_ranges_from_the_fermi_level": {"−1.5 to 0 eV": 0.32, "−0.3 to 0 eV": 0.31, "0 to 0.3 eV": 0.39, "0 to 1.5 eV": 0.47}, "shares_at_the_fermi_level_percent": {"Fe 3d": 33, "Pd 4d": 22, "Zn 3d": 1, "the rest": 44}, "states_at_the_fermi_level_per_eV_per_atom_of_its_element": {"Fe 3d": 1.01, "Pd 4d": 0.14, "Zn 3d": 0.006}}, "ground_state": {"method": "r²SCAN", "program": "our DFT code", "energy_above_hull_meV_per_atom": 14, "magnetic_order": "ferromagnetic", "kind_of_order_is_decided_in_this_method": false}, "notes_on_the_results": {"notes": ["Within 1.5 eV of the Fermi level the density of states, per eV and atom and averaged over about 0.1 eV, is highest (0.59) at +0.95 eV. Within 1.5 eV of the Fermi level it is lowest (0.26) at −0.75 eV.", "The rest of the states lies in shells that aren't named, such as most elements' outer s, or in no orbital, as between the atoms. At the Fermi level it is so large that the named shells are a poor description. Most metals' empty p shells aren't projected on, so their neighbours' counts and shares take in part of that weight.", "The remaining notes are on the crystal's structure and ground state.", "The magnetic order is undecided, since the lowest states are too close to rank with confidence.", "The magnetic order is in doubt, since the runs that ranked the orders may have filled the orbitals differently."]}, "run_times": {"this_property": ["Our DFT code, r²SCAN single point with density of states (10 atoms, 432 k-points, 2,116-point k-mesh for the density of states, spin-polarised): 42 s on 16 vCPUs (AMD EPYC)."]}}